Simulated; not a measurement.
{"formula": "Sr3IrAg", "space_group": "C2/m", "property": "plasma frequency and Fermi velocity", "method": {"name": "r²SCAN", "program": "The DFT code and BoltzTraP2 26.3.1", "known_error": "In our tests on 28 metals, its plasma frequencies missed the measured ones by 13% in the median and were mostly too high, most of all in the magnets Fe and FeSn, at 1.7 and 2.6 times the measured."}, "notes": ["BoltzTraP2 interpolated the bands from 1257 irreducible k-points. The sums over the Fermi surface are at 300 K, without spin–orbit coupling. The plasma frequency is Drude's, unscreened. All electrons are taken to have one mean free path λ, which isn't calculated. Correlations that make electrons heavier are left out.", "These are the figures of the magnetic order that is given, and can change much with that order.", "The remaining notes are on the crystal's structure and ground state.", "r²SCAN can give a metal moments that are too large, or that the real one lacks, and can choose the wrong order."], "caution": "The crystal's structure or ground state is in some doubt; see the notes after the results.", "values": {"plasma_frequency_eV": 2.26, "rms_fermi_velocity_1e5_m_per_s": 3.67, "resistivity_times_mean_free_path_1e-16_ohm_m2": 38.2, "lowest_plasma_frequency_eV": 1.95, "highest_plasma_frequency_eV": 2.75, "resistivity_times_mean_free_path_along_best_axis_1e-16_ohm_m2": 27.3, "resistivity_times_mean_free_path_along_worst_axis_1e-16_ohm_m2": 51.2, "spin_polarisation_of_current_percent": -10}, "structure": {"cell": {"a": 17.296, "b": 4.481, "c": 8.974, "beta": 90.53}, "sites": [["Sr", "4i", 0.067, 0, 0.1895], ["Sr", "4i", 0.2335, 0, 0.8046], ["Sr", "4i", 0.3963, 0, 0.4358], ["Ir", "4i", 0.2289, 0, 0.4638], ["Ag", "4i", 0.4221, 0, 0.0713]], "relaxed_in": "r²SCAN", "starting_structure": "a calculated one from the Alexandria database"}, "ground_state": {"method": "r²SCAN", "program": "dft", "energy_above_hull_meV_per_atom": 57, "magnetic_order": "ferromagnetic", "kind_of_order_is_decided_in_this_method": false}, "notes_on_the_results": {"notes": ["The plasma frequency is 2.75 eV at 18° from the normal to the bc plane, 2.00 along b and 1.95 at 18° from c, with a root mean square of 2.26.", "The resistivity times λ is 27.3 × 10⁻¹⁶ Ω m² at 7° from [101], 44.7 along b and 51.2 at 20° from c, with a harmonic mean of 38.2.", "The mean plasma frequency is 1.52 eV for the majority spin and 1.68 eV for the minority spin, which add in squares. In these sums the two spins have 0.26 and 0.24 states per eV and atom, with root-mean-square velocities of 3.41 and 3.94 × 10⁵ m/s. With one relaxation time, the current's spin polarisation is 10%, in favour of the minority spin.", "The remaining notes are on the crystal's structure and ground state.", "The magnetic order is undecided, since the lowest states are too close to rank with confidence."]}, "run_times": {"this_property": ["r²SCAN single point with band energies, 8 runs (10 atoms, 320 k-points, spin-polarised): from 52 s (bands at 80 k-points) to 84 s (bands at 320 k-points) on 16 vCPUs (AMD EPYC), summing to 9.7 min.", "BoltzTraP2, band interpolation and Boltzmann transport, 4 runs (10 atoms): from 3 s (11 bands, 80 irreducible k-points) to 10 s (12 bands, 1,257 irreducible k-points) on 4 vCPUs (AMD EPYC), summing to 22 s.", "Together these used 2.6 vCPU-hours."]}}